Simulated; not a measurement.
{"formula": "Ag3HfBr2F6", "space_group": "C2/m", "property": "orbital make-up of the electronic states", "method": {"name": "r²SCAN, with Löwdin's projections of the states", "program": "our DFT code", "known_error": "In our tests on 61 crystals, our DFT code and VASP agreed within 0.05 eV on a centre and 1 point on a share nine times in ten, but another choice of orbitals often changes a share by 10 to 60% of itself, and typically moves a centre by 0.1 eV, or by 0.3 for an early metal's d and 0.7 for a metal's p."}, "notes": ["Our DFT code projects the states on free atoms' orbitals, made orthogonal by Löwdin's method, and our own script averages over energy, so counts and shares are approximate.", "A shell's centre is the mean energy of the middle 80% of its filled states, over all its element's atoms, and its marks are the means around their 10% and 90% points. Its count includes its share of the bonds, so a formally empty shell has one too.", "What a shell has below the lowest energy that is counted, as in the 2s bands of N, O and F, is left out, so its count can be short.", "Energies are from the Fermi level, and states are counted down to −12 eV. A shell may have gaps between its marks, so its centre is a mean and needn't be a level. Weight in a distant band can pull a mark far out, and the centre too.", "Densities of states are of both spins, and are converged to about 5%, except beside narrow peaks and in dips. Those at the Fermi level are averaged over about 0.1 eV, so beside a steep edge they take in its tail.", "The rest of the states lies in shells that aren't named, such as most elements' outer s, or in no orbital, as between the atoms. Most metals' empty p shells aren't projected on, so their neighbours' counts and shares take in part of that weight.", "These states are calculated without spin–orbit coupling, which would split Br 4p and Hf 5d.", "The remaining notes are on the crystal's structure and ground state.", "Without a U, r²SCAN can turn an insulating oxide or halide with moments into a metal.", "r²SCAN can give a metal moments that are too large, or that the real one lacks, and can choose the wrong order."], "structure": {"cell": {"a": 13.389, "b": 6.684, "c": 4.916, "beta": 88.42}, "sites": [["Ag", "2a", 0, 0, 0], ["Ag", "4f", 0.25, 0.25, 0.5], ["Hf", "2d", 0, 0.5, 0.5], ["Br", "4i", 0.1866, 0, 0.1432], ["F", "4i", 0.3684, 0, 0.7035], ["F", "8j", 0.057, 0.2826, 0.7316]], "relaxed_in": "r²SCAN", "starting_structure": "a calculated one from the Alexandria database"}, "values": {"filled_shells": {"Ag 4d": {"electrons_per_atom": 9.8, "centre_eV": -2.18, "lower_mark_eV": -4.0, "upper_mark_eV": -0.9}, "Hf 5d": {"electrons_per_atom": 1.4, "centre_eV": -4.85, "lower_mark_eV": -5.4, "upper_mark_eV": -3.5}, "Br 4p": {"electrons_per_atom": 5.4, "centre_eV": -2.37, "lower_mark_eV": -4.5, "upper_mark_eV": -0.4}, "F 2p": {"electrons_per_atom": 5.6, "centre_eV": -3.87, "lower_mark_eV": -5.2, "upper_mark_eV": -2.4}}, "states_at_the_fermi_level_per_eV_per_atom": 0.36, "mean_states_per_eV_per_atom_in_ranges_from_the_fermi_level": {"−1.5 to 0 eV": 0.64, "−0.3 to 0 eV": 0.49, "0 to 0.3 eV": 0.27, "0 to 1.5 eV": 0.055}, "shares_at_the_fermi_level_percent": {"Ag 4d": 46, "Br 4p": 39, "F 2p": 8, "the rest": 6}, "states_at_the_fermi_level_per_eV_per_atom_of_its_element": {"Ag 4d": 0.67, "Hf 5d": 0.018, "Br 4p": 0.85, "F 2p": 0.055}}, "ground_state": {"method": "r²SCAN", "program": "our DFT code", "energy_above_hull_meV_per_atom": 45, "magnetic_order": "ferromagnetic"}, "notes_on_the_results": {"notes": ["Within 1.5 eV of the Fermi level the density of states, per eV and atom and averaged over about 0.1 eV, is highest (1.66) at the lower end of that range. Within 1.5 eV of the Fermi level it is lowest (0.000) at the upper end of that range.", "The remaining notes are on the crystal's structure and ground state.", "The ground state's Fermi level lies about 0.4 eV below a gap of about 2.7 eV, with 1 hole between them for every 12 atoms."]}, "run_times": {"this_property": ["Our DFT code, r²SCAN single point with density of states (12 atoms, 252 k-points, 1,694-point k-mesh for the density of states, spin-polarised): 2.2 min on 16 vCPUs (Intel Xeon)."]}}